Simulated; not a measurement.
{"formula": "SrNiHf2N4", "space_group": "Cmcm", "property": "magnetic ground state among collinear orders", "method": {"name": "r²SCAN", "program": "dft", "known_error": "On metals of V to Ni other than oxides and halides in our tests, it told rightly whether a magnet has a net moment or is an antiferromagnet in 82 of 96, made strong magnets' net moments 14% too large on average, and gave moments to 13 of 22 that have no magnetic order. Its competing phases and elements may have used any of our builds. Put on one zero, their energies agreed within 0.13 meV per atom in nine of ten, but about one magnetic run in fifty ended in another state."}, "notes": ["The moments are spins alone, and a site's is that within a sphere whose radius is about 0.4 of its atom's shortest bond.", "A label such as N2 counts that element's sites, in the structure's order.", "The values with spin–orbit coupling rest on a further run, with no atom moved and the spins started along c. All the others leave it out.", "Plain r²SCAN's moments in the antiferromagnetic metals that we tested were about right where the measured ones are large, but 1 to 2 μB too high where those are about 2 μB or less. Plain r²SCAN also gives moments, small or large, to many metals that have no magnetic order."], "caution": "Some of these results are doubtful; see the notes after them.", "structure": {"cell": {"a": 3.284, "b": 11.01, "c": 11.249}, "sites": [["Sr", "4c", 0, 0.1008, 0.25], ["Ni", "4c", 0, 0.8316, 0.25], ["Hf", "8f", 0, 0.3655, 0.0525], ["N", "4a", 0, 0, 0], ["N", "4c", 0, 0.4213, 0.25], ["N", "8f", 0, 0.2587, 0.6043]], "relaxed_in": "r²SCAN", "starting_structure": "a calculated one from the Alexandria database"}, "values": {"magnetic_order": "antiferromagnetic", "kind_of_order_is_decided_in_this_method": true, "net_moment_μB_per_formula_unit": 0.0, "site_moments_μB": {"Ni": [1.1, -1.1], "N2": [0.24, -0.24], "N3": [0.08, -0.08]}, "with_spin_orbit": {"sizes_of_spin_moments_μB": {"Ni": 1.1, "N": {"from": 0.0, "to": 0.24}}}, "without_it_on_the_same_k_points": {"sizes_of_spin_moments_μB": {"Ni": 1.1, "N": {"from": 0.0, "to": 0.24}}}, "list_of_orders": [{"order": "the ground state's order (spins opposed in none of the Ni–Ni pairs at 3.28 Å, none at 5.75 Å and all at 6.12 Å)", "energy_meV_per_magnetic_atom": -45}, {"order": "spins opposed in none of the Ni–Ni pairs at 3.28 Å, all at 5.75 Å and all at 6.12 Å", "energy_meV_per_magnetic_atom": -43}, {"order": "spins opposed in half of the Ni–Ni pairs at 3.28 Å, 3/4 at 5.75 Å and 3/4 at 6.12 Å", "energy_meV_per_magnetic_atom": -27}, {"order": "spins opposed in half of the Ni–Ni pairs at 3.28 Å, 1/4 at 5.75 Å and 3/4 at 6.12 Å", "energy_meV_per_magnetic_atom": -26}, {"order": "parallel spins", "energy_meV_per_magnetic_atom": 0}, {"order": "spins opposed in all of the Ni–Ni pairs at 3.28 Å, half at 5.75 Å and half at 6.12 Å (0.9 μB on Ni)", "energy_meV_per_magnetic_atom": 20}]}, "ground_state": {"method": "r²SCAN", "program": "dft", "energy_above_hull_meV_per_atom": 31}, "notes_on_the_results": {"notes": ["By their coarse meshes of k-points, the list's energies can be several meV off.", "Spins are parallel out to 5.74 Å, and opposed in all of the Ni–Ni pairs at 6.13 Å and in none at 6.57 Å. The spins form alternating (001) layers, 5.6 Å apart.", "This is the lowest state found from 12 collinear starts. The list's distances and energies, per Ni, are from rougher runs with fewer k-points, on the structure relaxed from parallel spins. With the two compared states relaxed and with the full k-points, this state lies 48 meV per Ni below parallel spins. The list leaves out further states, from −24 up.", "Without a U, r²SCAN may turn an insulating nitride with moments into a metal: in our tests HSE06 opened a gap of over 0.3 eV in 12 of 40 such metals."]}}